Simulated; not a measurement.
{"formula": "Ti2CrPd", "space_group": "P4/mmm", "property": "Bader charges", "method": {"name": "r²SCAN, with Bader's analysis of the density", "program": "our DFT code", "known_error": "In our tests on over 100 crystals, our DFT code's and VASP's mean charges of an element differed by 0.01 e in the median, and by about 0.3 e at most, in perchlorates, where our DFT code's match a calculation with all the electrons."}, "notes": ["A Bader charge is not an oxidation state: in a salt it's usually smaller, and in an alloy it also counts how the atoms share the space.", "Our own script averages the atoms' charges, and gives any maximum of the density on a bond between two like atoms of a non-metal or metalloid to those atoms.", "Electrons between the atoms, as in an electride, count as an atom's unless the density has a maximum there.", "The remaining notes are on the crystal's structure and ground state.", "r²SCAN puts the magnetic metals Cr, Fe and Co too low in energy beside many of their compounds, so one that has been made can seem unstable, most of all where that element is among its competing phases.", "r²SCAN can give a metal moments that are too large, or that the real one lacks, and can choose the wrong order."], "structure": {"cell": {"a": 3.077, "c": 6.211}, "sites": [["Ti", "2g", 0, 0, 0.2321], ["Cr", "1c", 0.5, 0.5, 0], ["Pd", "1d", 0.5, 0.5, 0.5]], "relaxed_in": "r²SCAN", "starting_structure": "a calculated one from the Open Quantum Materials Database"}, "values": {"mean_charges_e": {"Ti": 1.14, "Cr": -0.9, "Pd": -1.38}, "mean_basin_volumes_Å3": {"Ti": 10.7, "Cr": 16.6, "Pd": 20.8}}, "ground_state": {"method": "r²SCAN", "program": "our DFT code", "energy_above_hull_meV_per_atom": 31, "magnetic_order": "ferromagnetic"}, "run_times": {"this_property": ["Our DFT code, r²SCAN single point with Bader charges (4 atoms, 3,600 k-points, spin-polarised): 1.7 min on 4 vCPUs (AMD EPYC)."]}}